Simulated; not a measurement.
{"formula": "MgPdAl", "space_group": "Imma", "property": "Bader charges", "method": {"name": "r²SCAN, with Bader's analysis of the density", "program": "our DFT code", "known_error": "In our tests on over 100 crystals, our DFT code's and VASP's mean charges of an element differed by 0.01 e in the median, and by about 0.3 e at most, in perchlorates, where our DFT code's match a calculation with all the electrons."}, "notes": ["A Bader charge is not an oxidation state: in a salt it's usually smaller, and in an alloy it also counts how the atoms share the space.", "Our own script averages the atoms' charges, and gives any maximum of the density on a bond between two like atoms of a non-metal or metalloid to those atoms.", "Electrons between the atoms, as in an electride, count as an atom's unless the density has a maximum there."], "values": {"mean_charges_e": {"Mg": 1.58, "Pd": -2.34, "Al": 0.76}, "mean_basin_volumes_Å3": {"Mg": 6.3, "Pd": 29.4, "Al": 13.9}}, "structure": {"cell": {"a": 5.194, "b": 5.447, "c": 7.015}, "sites": [["Mg", "4e", 0, 0.25, 0.6339], ["Pd", "4a", 0, 0, 0], ["Al", "4c", 0.25, 0.25, 0.25]], "relaxed_in": "r²SCAN", "starting_structure": "a calculated one from the Alexandria database"}, "ground_state": {"method": "r²SCAN", "program": "our DFT code", "energy_above_hull_meV_per_atom": 19, "magnetic_order": "none"}, "run_times": {"this_property": ["Our DFT code, r²SCAN single point with Bader charges (6 atoms, 10×10×10 k-mesh): 19 s on 4 vCPUs (AMD EPYC)."]}}